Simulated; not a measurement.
{"film": "RhSi", "face": "MnP-type RhSi(011)", "precursor": "Rh(Me-amd)(CO)2", "co_reactants": ["SiH2I2"], "abbreviations": {"HMe-amd": "N,N'-dimethylacetamidine, C4H10N2", "Me-amd": "N,N'-dimethylacetamidinate, C4H9N2"}, "about": "A calculated cycle of thermal atomic layer deposition (ALD), in growth on one face of the film itself, so it says nothing of nucleation on another material. Its values are calculated, and use a measurement only where they say so. The precursor and the process may never have been tried, and volatility wasn't calculated. * marks an adsorbed species, (g) a gas and (s) a solid. Formulas show which atoms are joined, and no multiple bonds.", "caveat": "In rev-vdW-DF2's tests of this slab with Cl, CO and an adatom, a finer k-mesh than the energies' moved an energy of adsorption by up to 0.02 eV (1.2%), and more held layers by 0.05 eV (3.8%), where the percentages are of those energies' mean size. The film is taken to be this form of the crystal, though it may grow in another, or be amorphous.", "series": ["Thermal ALD on MnP-type RhSi(011) with SiH2I2, in which the metal's precursor changes", "Thermal ALD on MnP-type RhSi(011) from Rh(Me-amd)(CO)2, in which the co-reactant changes", "Thermal ALD from Rh(Me-amd)(CO)2 and SiH2I2, in which the film or its face changes"], "conditions": "Rh(Me-amd)(CO)2 at 10 Pa for 2 s, then SiH2I2 at 100 Pa for 10 s, each followed by 5 s in vacuum.", "method": {"slab": "The slab was cut from the crystal at rev-vdW-DF2's lattice (a = 5.570, b = 3.107, c = 6.393 Å), and is 7.0 Å thick, with its lowest 50% of atoms held and Si outermost. In rev-vdW-DF2 it had the lowest surface energy of 38 endings of 9 low-index faces that aren't polar, each in its smallest cell, at chemical potentials midway between those of the film's equilibria with its two neighbouring solids.", "dft": "Plane-wave PAW DFT in our DFT code. Each adsorbed fragment and each step was calculated alone on a slab about 11 to 14 Å wide. Learned potentials proposed poses and paths, and rev-vdW-DF2 gave the structures and the adsorbates' harmonic vibrations. r²SCAN+rVV10, optB88-vdW and RPBE are single points on those. optB88-vdW is close kin to rev-vdW-DF2, so their agreement shows little. RPBE has no dispersion, and can leave a molecule unbound on those structures, which acts as a false barrier to its landing, so its kinetics means little for bulky precursors.", "network": "The steps were listed by rule: the loss of each ligand, the scissions of small fragments, chosen transfers of H and of ligands, and the ways to volatile products. A step outside that list may be faster. A metal complex or silane that any of our cycles doses is taken only in the pose in which it lands, even where a step makes it on the face. Some have a form that is lower by 0.2 to about 2 eV, so such a step can be far too slow. A larger ligand breaks down only by the one or two routes that a rough search with the learned potential PET-MAD found easiest, and takes H in one order. That choice matters: for one Ru precursor, adding other cycles' carbon fragments cut the growth 7 to 600 times, and the precursor's own deposition thousands of times.", "rates": "Harmonic transition-state theory, on the adsorbates' own modes less a saddle's lowest, with those under 50 cm⁻¹ raised to that, and ideal gases with their full entropy. There's no tunnelling, and equivalent paths count once. Diffusion and a molecule's landing in its adsorbed state are assumed to have no barrier. An atom joins or leaves a solid, with no barrier, as a bare adatom. On a flat face a lone one usually lies well above the solid, so the last ligand may leave more easily at a real step or island. A metal atom can also do so with one of the face's O, as at a kink, and in a further run with one halogen. Either can give etching, which may or may not be real. Where DFT's layers of a compound film's own elements, or of Al or Zn, gather into islands, atoms also pass straight between those and the solids, which can speed etching as well as growth, though a step's values are a lone adatom's. Other atoms first have to leave theirs.", "simulation": "Our own mean-field rate equations, with 15 sites a nm² and nothing fitted to measurements, ran from the clean face for up to 100 cycles. Residues can go on building up for thousands, so even a growth that isn't marked as still changing may later fall, or stop. By-products never return, one with a metal, Si or B but no C or H leaves no faster than its vapour pressure in that functional allows (where it isn't also a reactant, and the calculated solids and 100 Pa of O2 can make it up; RPBE's is often many powers of ten above the others', and can give false etching), and the face keeps its structure. In a cycle, residues stay on top and block the face, and a solid that their chemical potentials favour is only noted. The precursor was also run by itself, on the steps that all its cycles on this face share, and once more with its metal's carbides, nitrides, oxides and phosphides free to grow and one atomic layer of the film within reach. Any carbon of its own can also become graphite, with no barrier, in a third such run, and in no other. In those three its own O, and its N except on a nitride, are crowded as its other fragments are. No other solid has a surface of its own, so the model can miss the growth of an oxide that ends a real window. The cycles ended sooner only where they repeated exactly, or were very slow to integrate. Any others are marked as still changing if their deposit varied by over 5% plus 0.005 atoms a nm² in the last 30, unless they swing. A swing's mean can depend on the time steps. The metal and each calculated compound of the film's two elements can grow, with no barrier to nucleation or to mixing, though a bare metal atom reaches a compound only through its pure solid, and one atomic layer of the earlier film can react in each cycle, or in the whole of a reactant's run by itself. Many windows rest on that depth. Si or B that nothing takes up stays adsorbed, so its dose limits itself by assumption. Bare foreign adatoms that are under 1e-20 a site name no solid, unless the face also holds islands of them, or bare carbon chains.", "crowding": "A fragment's binding weakens as in DFT's layers of it, or of one with the same two or more atoms other than H, and steeply beyond the densest, which a small cell can make too sharp for a large ligand. Any other, and NH3, is raised by the layer's spreading pressure times its van der Waals footprint, and if it's volatile by at most its binding. Any attraction in DFT's layers is left out, unless single atoms gather into islands. A gas with a calculated vapour pressure counts as volatile above 1e-4 Pa, a sharp switch that can itself start or stop the growth. Only this cycle's own layers lend their curves, so another cycle on this face may crowd the same fragment differently. A molecule that may lie on top of the layer takes almost no room, so one that evaporates slowly can pile up past a layer. A metal complex's saddle is raised as its reactants are, and any other by the mean of its two sides. There are no hydrogen bonds between unlike species, so NH3 and H2O are hindered too much. In 5678 of our rev-vdW-DF2 calculations of a fragment or a saddle in a layer of another, made after this rule was chosen, the mean rise was 0.52 eV, and 0.80 eV by this rule, whose mean error was 0.50 eV (77% of the rises' mean size). 40% of those layers were of O, CO, Cl or F, and 75% on pure metals. A full layer can jam, since a step's products need their whole size in it, which can give a false lack of growth. Growth can be very sensitive to those sizes: making one residue 7% smaller cut one cycle's a hundredfold, and giving fragments that differ only in H their own sizes, in place of one, moved some onsets by over 200 K, in several functionals alike. The model also assumes that H crowds only H, that bare metal atoms crowd only each other, that a co-reactant's own O, N, halogen, Si, B, Al or Zn species crowd only each other (but for O beside a halide or oxide precursor), and that all the rest crowd each other. In DFT's layers those groups do crowd each other. The assumption stands in for a real layer's defects and for reactions on top of it, so the groups' amounts can add up to more than a real face holds. One further run has a single group. Where a layer was calculated in two cells, and its lone fragment binds more strongly in the wider one than in the narrower, that gain is left out, as is any smaller repulsion."}, "checks_against_measurements": ["This model missed our pass mark against published processes (70% of each outcome right, and temperatures within 50 K, better than guessing their median and 75% in order). So did an earlier version, whose cases guided its changes. It ran at its own doses, on flat faces, and is fitted to no case, but wasn't built blind to any. Growth counted, self-limited or not, at any temperature that the paper tried, unless one foreign solid stayed favoured. The figures are rev-vdW-DF2's. Its new cases are too few for a pass. Of 6 processes that grew the metal, it grew it in 3, but all of those are just old cases with one more dose. In 6 that grew an oxide or a nitride, it grew no metal, but nothing else either. For 7 precursors, its temperatures of decomposition were a mean 219 K from the published ones (42% of the absolute temperature; +162 K with its sign), or 120 K (23%; +40 K) if their carbon can become graphite, against 85 K for guessing their median. Many of the published ones are only upper bounds, and one is disputed. On the old cases, which are no test of the changes, it grew the metal in 19 of the 24 that did (RPBE in 4, and rev-vdW-DF2 in 2 if every adsorbate crowds every other), and wrongly in 3 of the 11 that didn't. It was off by 78 K (16%; +58 K) in 18 lowest reported temperatures of growth, against 47 K for guessing, and by 267 K (50%; +255 K) in 8 of decomposition, or 126 K (24%; +37 K) with graphite, against 86 K. Temperatures outside 50 to 650 °C count as those ends, and without graphite 9 of the 15 precursors didn't decompose below 650 °C. Most of the processes that grew the metal burn the ligands of Ru, Rh or Ir, and none confirms the model's growth from a chloride, or of a silicide or an aluminide.", "Against the tabulated enthalpies of 26 whole reactions of 12 precursors (halides, carbonyls and RuO₄), for each molecule of precursor, the mean absolute error was 1.57 eV (47% of the mean size) in rev-vdW-DF2, 1.59 (47%) in r²SCAN+rVV10, 1.94 (57%) in optB88-vdW and 1.76 (52%) in RPBE. Every one was too far uphill in every method, so the methods' spread doesn't show this error. VASP repeated three of them in all but RPBE, and was a further 0.05 to 0.36 eV uphill (2% to 13% of the error). In rev-vdW-DF2, 93 differences between them of over 0.3 eV (5.1 on average) were 15% off, and 95% had the right sign. So rev-vdW-DF2 missed our pass mark (0.5 eV and 15%). For 3 that burn two precursors' ligands, the mean absolute error was 5.53 eV (8.9% of the mean size) in rev-vdW-DF2, 4.46 (7.1%) in r²SCAN+rVV10, 5.67 (9.1%) in optB88-vdW and 4.88 (7.8%) in RPBE. So rev-vdW-DF2 missed our pass mark (the same).", "Against 15 barriers of small molecules on Ru, Rh, Ir and NiAl, derived from measurements (three are those of functionals that match molecular beams, one of them RPBE), the mean absolute error was 0.41 eV (46% of the mean size) in rev-vdW-DF2, 0.50 (55%) in r²SCAN+rVV10, 0.35 (39%) in optB88-vdW and 0.16 (18%) in RPBE. On average rev-vdW-DF2 put the 7 from the gas 0.56 eV (77%) too low, the 5 splittings on the surface 0.29 eV (31%) too low and the 3 recombinations 0.28 eV (22%) too high. In rev-vdW-DF2, 29 differences between them of over 0.2 eV (0.87 on average) were 58% off, and 86% had the right sign. So rev-vdW-DF2 missed our pass mark (0.2 eV and 25%, with differences under 50% off and 85% right in sign). RPBE met it. Trends between faces are barely tested. No measured case had a halogen, a precursor or a large ligand, or was on Mo or a silicide.", "Against 9 binding energies of H, O and small molecules on Ru, Rh and Ir, derived from measurements, the mean absolute error was 0.33 eV (29% of the mean size) in rev-vdW-DF2, 0.49 (43%) in r²SCAN+rVV10, 0.33 (29%) in optB88-vdW and 0.29 (25%) in RPBE. In rev-vdW-DF2, all of them were too strong. RPBE's error is mostly that of NH₃ and two alkanes, which it binds too weakly or not at all. In rev-vdW-DF2, 7 differences between them of over 0.2 eV (0.61 on average) were 25% off, and 100% had the right sign. So rev-vdW-DF2 missed our pass mark (0.2 eV and 25%, with differences under 50% off and 85% right in sign). Trends between faces are barely tested. No measured case had a halogen, a precursor or a large ligand, or was on Mo or a compound."], "this_network": {"fragments": 99, "steps": {"with a saddle": 147, "with no saddle on their lowest proposed path": 9, "with an estimated top": 1, "dropped, since a fragment of theirs falls apart by itself": 2}, "layers": 22}, "how_steps_are_given": "Each functional's list is the reaction energy and the barrier (electronic, in eV), and log10 of the rate constant per second at 200, 300 and 400 °C. All are for the bare face, and count from reactants that lie apart, so crowding changes them. A rate is the constant times each reactant's coverage, and a landing's is for one site at its dose's pressure. The bonds and the prefactor are rev-vdW-DF2's, and the prefactor goes with the electronic barrier at 300 °C. The lists of fastest steps rank only scissions, chosen transfers and desorption, and not additions or most other reverse steps, which may be faster.", "cycle": {"simulation": "rev-vdW-DF2's at 150 °C", "outcome": "self-limited growth, with solid C favoured", "its last cycle's balance for each Rh atom, to two figures, without traces but with side reactions, which an endless supply of gas can make huge": "Rh(Me-amd)(CO)2(g) + 2 SiH2I2(g) → 0.024 Rh3Si4(s) + 0.93 RhSi(s) + SiI4(g) + 0.45 CH3CHNCH3(g) + 0.54 CH3NCCH2(g) + 0.98 HCN(g) + 2 CO(g) + 3.1 H2(g)", "doubt": "For its gases to leave at 150 °C, the model's crowding has to weaken their binding: SiI4's by at least 1.8 eV. On a real face they may stay, or react in another way.", "route": "One closed route along that cycle's net flows, for one unit of RhSi. Others run beside it, so its net reaction needn't be the balance.", "net": {"reaction": "Rh(Me-amd)(CO)2(g) + 2 SiH2I2(g) → RhSi(s) + SiI4(g) + CH3CHNCH3(g) + HCN(g) + 2 CO(g) + 5/2 H2(g)", "electronic energy, and free energy at 200, 300 and 400 °C with each gas at 1 bar, in eV": {"rev-vdW-DF2": [1.22, -1.85, -2.4, -2.95], "r²SCAN+rVV10": [1.43, -1.64, -2.19, -2.75], "optB88-vdW": [1.29, -1.78, -2.34, -2.89], "RPBE": [1.17, -1.9, -2.45, -3.01]}, "agreement": "The functionals agree on the sign at 300 °C, where they differ by up to 0.26 eV, or 11% of its mean size.", "by_other_methods": {"about": "Enthalpy at 298 K, partly from measurement. The gases and the solid's free atoms are in each method, in Gaussians, with rev-vdW-DF2's vibrations. The atoms condense by their elements' measured enthalpies of sublimation (CRC Handbook, 2000), and a compound forms from its elements in rev-vdW-DF2. It has no spin–orbit coupling, whose lowering of a heavy atom would put deposition further downhill. No rate or simulation uses it. Against the tabulated enthalpies of 12 reductions of gaseous halides and oxides by H₂, the mean absolute error was 0.46 eV (20% of the mean size) in ωB97M-V, 0.55 (23%) in ωB97M(2) and 0.35 (15%) in CCSD(T). So ωB97M-V missed our pass mark (0.5 eV and 15%). On the 26 reactions by which the slabs' methods were checked, the mean absolute error was 0.72 eV (21% of the mean size) in ωB97M-V, 0.85 (25%) in ωB97M(2) and 0.32 (9.4%) in CCSD(T). On the 3 that burn ligands, the mean absolute error was 1.68 eV (2.7% of the mean size) in ωB97M-V, 1.68 (2.7%) in ωB97M(2) and 0.32 (2.1%) in CCSD(T) (on the 1 that gave a value). No scored case had Rh or Ir.", "enthalpy_at_25_°C_eV": {"CCSD(T)": -0.13, "ωB97M-V": -0.28, "ωB97M(2)": 0.22}}}, "doses": [{"dose": "Rh(Me-amd)(CO)2", "sum": "2/7 Rh3Si4(s) + Rh(Me-amd)(CO)2(g) → RhSi(s) + 6/7 Rh(Me-amd)(CO)* + 1/7 SiN(C(CH3)(NCH3))(CH3)* + 8/7 CO(g)", "steps": [{"step": "Rh(Me-amd)(CO)2(g) → Rh(Me-amd)(CO)2*", "rev-vdW-DF2": [-3.62, 0.0, 3.7, 3.7, 3.6], "r²SCAN+rVV10": [-4.01, 0.0, 3.7, 3.7, 3.6], "optB88-vdW": [-3.61, 0.0, 3.7, 3.7, 3.6], "RPBE": [-1.62, 0.0, 3.7, 3.7, 3.6]}, {"step": "Rh(Me-amd)(CO)2* → Rh(CO)2* + Me-amd*", "note": "Its lowest proposed path had no saddle. Any further barrier is the height of a pose on that path over the lowest one.", "rev-vdW-DF2": [-0.69, 0.0, 12.6, 12.6, 12.6], "r²SCAN+rVV10": [-0.72, 0.0, 12.7, 12.7, 12.6], "optB88-vdW": [-0.73, 0.0, 12.6, 12.5, 12.5], "RPBE": [-0.99, 0.1, 11.4, 11.5, 11.7], "log10_prefactor": 12.6}, {"step": "Rh(CO)2* → Rh(CO)* + CO*", "rev-vdW-DF2": [0.56, 0.96, 2.6, 4.3, 5.6], "r²SCAN+rVV10": [0.66, 1.05, 1.6, 3.5, 4.9], "optB88-vdW": [0.55, 0.87, 3.5, 5.1, 6.2], "RPBE": [0.63, 0.72, 5.1, 6.4, 7.3], "bonds_at_the_saddle": "Rh–C 2.52 Å", "log10_prefactor": 12.8}, {"step": "Rh(CO)* + Me-amd* → Rh(Me-amd)(CO)*", "rev-vdW-DF2": [-0.02, 0.38, 8.7, 9.4, 9.9], "r²SCAN+rVV10": [-0.03, 0.39, 8.7, 9.4, 9.9], "optB88-vdW": [0.02, 0.45, 8.0, 8.8, 9.4], "RPBE": [0.26, 0.66, 5.8, 7.0, 7.8], "bonds_at_the_saddle": "Rh–N 3.05 Å", "log10_prefactor": 12.8}, {"step": "Rh(Me-amd)(CO)* → Rh(Me-amd)* + CO*", "times": "1/7", "rev-vdW-DF2": [0.56, 1.22, -0.3, 2.0, 3.6], "r²SCAN+rVV10": [0.67, 1.35, -1.7, 0.8, 2.6], "optB88-vdW": [0.54, 1.19, 0.1, 2.3, 3.8], "RPBE": [0.53, 1.18, 0.2, 2.3, 3.9], "bonds_at_the_saddle": "Rh–C 3.76 Å", "log10_prefactor": 12.7}, {"step": "Rh(Me-amd)* → Rh* + Me-amd*", "times": "1/7", "rev-vdW-DF2": [0.3, 0.69, 5.0, 6.3, 7.2], "r²SCAN+rVV10": [0.35, 0.75, 4.4, 5.8, 6.7], "optB88-vdW": [0.27, 0.71, 4.7, 6.1, 7.0], "RPBE": [0.14, 0.81, 3.7, 5.2, 6.3], "bonds_at_the_saddle": "Rh–N 3.16 Å", "log10_prefactor": 12.3}, {"step": "CO* → CO(g)", "times": "8/7", "rev-vdW-DF2": [1.28, 1.28, 3.1, 5.3, 6.8], "r²SCAN+rVV10": [1.32, 1.32, 2.7, 5.0, 6.5], "optB88-vdW": [1.23, 1.23, 3.6, 5.7, 7.2], "RPBE": [0.81, 0.81, 8.1, 9.4, 10.4], "log10_prefactor": 16.6}, {"step": "Rh* → Rh(s)", "times": "1/7", "reaction_energy_eV": {"rev-vdW-DF2": -0.7, "r²SCAN+rVV10": -0.77, "optB88-vdW": -0.65, "RPBE": -0.54}}, {"step": "Rh3Si4(s) → 3 RhSi(s) + Si*", "times": "1/3", "reaction_energy_eV": {"rev-vdW-DF2": -0.31, "r²SCAN+rVV10": -0.2, "optB88-vdW": -0.33, "RPBE": -0.3}}, {"step": "3/4 Rh(s) + Si* → 1/4 Rh3Si4(s)", "times": "4/21", "reaction_energy_eV": {"rev-vdW-DF2": -0.84, "r²SCAN+rVV10": -1.01, "optB88-vdW": -0.78, "RPBE": -0.84}}, {"step": "SiIN(C(CH3)(NCH3))(CH3)* → SiN(C(CH3)(NCH3))(CH3)* + I*", "times": "1/7", "rev-vdW-DF2": [-0.06, 0.28, 10.2, 10.7, 11.1], "r²SCAN+rVV10": [0.02, 0.29, 10.1, 10.6, 11.0], "optB88-vdW": [-0.04, 0.28, 10.1, 10.7, 11.0], "RPBE": [-0.22, 0.17, 11.3, 11.6, 11.8], "bonds_at_the_saddle": "Si–I 3.60 Å", "log10_prefactor": 13.1}, {"step": "Si* + I* → SiI*", "times": "1/7", "rev-vdW-DF2": [0.35, 0.48, 7.0, 7.9, 8.6], "r²SCAN+rVV10": [0.31, 0.48, 7.1, 8.0, 8.6], "optB88-vdW": [0.34, 0.49, 7.0, 7.9, 8.5], "RPBE": [0.01, 0.22, 9.8, 10.2, 10.5], "bonds_at_the_saddle": "Si–I 2.67 Å", "log10_prefactor": 12.2}, {"step": "Me-amd* + SiI* → SiIN(C(CH3)(NCH3))(CH3)*", "times": "1/7", "rev-vdW-DF2": [-0.42, 0.22, 10.4, 10.8, 11.1], "r²SCAN+rVV10": [-0.5, 0.26, 10.0, 10.4, 10.8], "optB88-vdW": [-0.39, 0.25, 10.2, 10.6, 10.9], "RPBE": [0.01, 0.67, 5.7, 6.9, 7.8], "bonds_at_the_saddle": "N–Si 2.59 Å", "log10_prefactor": 12.7}]}, {"dose": "SiH2I2", "sum": "6/7 Rh(Me-amd)(CO)* + 1/7 SiN(C(CH3)(NCH3))(CH3)* + 2 SiH2I2(g) → 2/7 Rh3Si4(s) + SiI4(g) + CH3CHNCH3(g) + HCN(g) + 6/7 CO(g) + 5/2 H2(g)", "steps": [{"step": "Rh(Me-amd)(CO)* → Rh(Me-amd)* + CO*", "times": "6/7", "values": "as above"}, {"step": "Rh(Me-amd)* → Rh* + Me-amd*", "times": "6/7", "values": "as above"}, {"step": "SiH2I2(g) → SiH2I2*", "times": "2", "rev-vdW-DF2": [-0.77, 0.0, 4.7, 4.6, 4.6], "r²SCAN+rVV10": [-0.83, 0.0, 4.7, 4.6, 4.6], "optB88-vdW": [-0.83, 0.0, 4.7, 4.6, 4.6], "RPBE": [0.29, 0.29, -2.6, -1.9, -1.4]}, {"step": "SiH2I2* → SiHI2* + H*", "times": "2", "rev-vdW-DF2": [-1.41, 0.04, 12.0, 12.1, 12.1], "r²SCAN+rVV10": [-1.56, 0.05, 11.9, 12.0, 12.1], "optB88-vdW": [-1.31, 0.07, 11.7, 11.9, 11.9], "RPBE": [-1.32, 0.0, 13.0, 12.9, 12.9], "bonds_at_the_saddle": "Si–H 1.56 Å", "log10_prefactor": 12.5}, {"step": "SiHI2* → SiI2* + H*", "rev-vdW-DF2": [-0.2, 0.34, 10.2, 10.8, 11.2], "r²SCAN+rVV10": [-0.15, 0.4, 9.5, 10.2, 10.7], "optB88-vdW": [-0.23, 0.36, 9.9, 10.5, 11.0], "RPBE": [-0.15, 0.34, 10.2, 10.7, 11.2], "bonds_at_the_saddle": "Si–H 2.43 Å", "log10_prefactor": 13.7}, {"step": "SiHI2* → SiHI* + I*", "rev-vdW-DF2": [-0.31, 0.02, 12.4, 12.5, 12.5], "r²SCAN+rVV10": [-0.26, 0.03, 12.3, 12.4, 12.4], "optB88-vdW": [-0.3, 0.01, 12.5, 12.6, 12.6], "RPBE": [-0.16, 0.07, 11.9, 12.1, 12.2], "bonds_at_the_saddle": "Si–I 2.71 Å", "log10_prefactor": 12.7}, {"step": "SiHI* → SiI* + H*", "rev-vdW-DF2": [0.15, 0.3, 10.1, 10.5, 10.9], "r²SCAN+rVV10": [0.16, 0.41, 8.9, 9.5, 10.0], "optB88-vdW": [0.11, 0.3, 10.0, 10.5, 10.8], "RPBE": [-0.13, 0.41, 8.9, 9.5, 10.0], "bonds_at_the_saddle": "Si–H 1.97 Å", "log10_prefactor": 13.1}, {"step": "CO* → CO(g)", "times": "6/7", "values": "as above"}, {"step": "Rh* → Rh(s)", "times": "6/7", "values": "as above"}, {"step": "SiN(C(CH3)(NCH3))(CH3)* + I* → SiIN(C(CH3)(NCH3))(CH3)*", "times": "1/7", "rev-vdW-DF2": [0.06, 0.33, 9.0, 9.6, 10.0], "r²SCAN+rVV10": [-0.02, 0.26, 9.7, 10.2, 10.5], "optB88-vdW": [0.04, 0.32, 9.1, 9.6, 10.1], "RPBE": [0.22, 0.39, 8.3, 9.1, 9.6], "bonds_at_the_saddle": "Si–I 3.60 Å", "log10_prefactor": 12.5}, {"step": "SiIN(C(CH3)(NCH3))(CH3)* → Me-amd* + SiI*", "times": "1/7", "rev-vdW-DF2": [0.42, 0.64, 6.6, 7.7, 8.5], "r²SCAN+rVV10": [0.5, 0.76, 5.3, 6.7, 7.6], "optB88-vdW": [0.39, 0.64, 6.6, 7.7, 8.5], "RPBE": [-0.01, 0.66, 6.4, 7.6, 8.4], "bonds_at_the_saddle": "N–Si 2.59 Å", "log10_prefactor": 13.4}, {"step": "Me-amd* → CH3CNCH3* + CH3N*", "rev-vdW-DF2": [0.93, 1.07, 2.3, 4.2, 5.5], "r²SCAN+rVV10": [0.99, 1.1, 2.0, 3.9, 5.3], "optB88-vdW": [0.97, 1.13, 1.6, 3.6, 5.0], "RPBE": [1.15, 1.43, -1.6, 1.0, 2.8], "bonds_at_the_saddle": "N–C 2.10 Å", "log10_prefactor": 13.6}, {"step": "CH3N* → CH2N* + H*", "rev-vdW-DF2": [-0.09, 0.41, 9.3, 9.9, 10.3], "r²SCAN+rVV10": [-0.16, 0.39, 9.5, 10.0, 10.4], "optB88-vdW": [-0.18, 0.43, 9.0, 9.6, 10.1], "RPBE": [-0.26, 0.47, 8.7, 9.3, 9.8], "bonds_at_the_saddle": "C–H 1.54 Å", "log10_prefactor": 13.5}, {"step": "CH2N* → HCN* + H*", "rev-vdW-DF2": [0.3, 0.89, 4.0, 5.4, 6.4], "r²SCAN+rVV10": [0.27, 0.92, 3.7, 5.1, 6.1], "optB88-vdW": [0.35, 1.03, 2.6, 4.2, 5.4], "RPBE": [0.48, 1.13, 1.4, 3.3, 4.6], "bonds_at_the_saddle": "C–H 1.46 Å", "log10_prefactor": 13.2}, {"step": "CH3CNCH3* + H* → CH3CHNCH3*", "rev-vdW-DF2": [0.0, 0.73, 5.0, 6.3, 7.2], "r²SCAN+rVV10": [0.04, 0.77, 4.5, 5.9, 6.9], "optB88-vdW": [-0.02, 0.8, 4.3, 5.7, 6.7], "RPBE": [-0.1, 0.81, 4.1, 5.6, 6.6], "bonds_at_the_saddle": "C–H 1.45 Å", "log10_prefactor": 12.7}, {"step": "CH3CHNCH3* → CH3CHNCH3(g)", "rev-vdW-DF2": [1.58, 1.58, 1.2, 3.9, 5.8], "r²SCAN+rVV10": [1.77, 1.77, -0.9, 2.2, 4.3], "optB88-vdW": [1.62, 1.62, 0.7, 3.5, 5.5], "RPBE": [0.63, 0.63, 11.3, 12.2, 12.9], "log10_prefactor": 17.8}, {"step": "SiI* → Si* + I*", "times": "8/7", "rev-vdW-DF2": [-0.35, 0.13, 10.8, 11.1, 11.2], "r²SCAN+rVV10": [-0.31, 0.17, 10.4, 10.7, 11.0], "optB88-vdW": [-0.34, 0.15, 10.7, 10.9, 11.1], "RPBE": [-0.01, 0.21, 10.0, 10.4, 10.7], "bonds_at_the_saddle": "Si–I 2.67 Å", "log10_prefactor": 12.2}, {"step": "SiI2* + 2 I* → SiI4(g)", "note": "No minimum was found for SiI4*, whose pieces stand for it.", "rev-vdW-DF2": [3.36, 3.36, -18.4, -12.3, -8.1], "r²SCAN+rVV10": [3.45, 3.45, -19.3, -13.1, -8.8], "optB88-vdW": [3.3, 3.3, -17.7, -11.8, -7.7], "RPBE": [1.4, 1.4, 2.5, 4.9, 6.6], "log10_prefactor": 17.2}, {"step": "HCN* → HCN(g)", "rev-vdW-DF2": [1.05, 1.05, 6.1, 8.0, 9.2], "r²SCAN+rVV10": [1.18, 1.18, 4.8, 6.9, 8.3], "optB88-vdW": [1.0, 1.0, 6.7, 8.4, 9.6], "RPBE": [0.48, 0.48, 12.3, 13.0, 13.1], "log10_prefactor": 17.2}, {"step": "3/4 Rh(s) + Si* → 1/4 Rh3Si4(s)", "times": "8/7", "values": "as above"}, {"step": "2 H* → H2*", "times": "5/2", "note": "Its top is the highest of several saddles.", "rev-vdW-DF2": [0.52, 0.73, 6.4, 7.7, 8.5], "r²SCAN+rVV10": [0.69, 0.84, 5.3, 6.7, 7.7], "optB88-vdW": [0.55, 0.88, 4.9, 6.4, 7.5], "RPBE": [0.46, 0.84, 5.3, 6.7, 7.7], "bonds_at_the_saddle": "H–H 1.30 Å", "log10_prefactor": 14.1}, {"step": "H2* → H2(g)", "times": "5/2", "rev-vdW-DF2": [0.05, 0.05, 11.7, 11.7, 11.6], "r²SCAN+rVV10": [0.05, 0.05, 11.7, 11.7, 11.6], "optB88-vdW": [0.07, 0.07, 11.6, 11.5, 11.5], "RPBE": [-0.01, 0.0, 12.4, 12.3, 12.1], "log10_prefactor": 12.2}]}]}, "competing_reactions": {"fastest_steps_of_each_reactant_and_ligand": {"Rh(Me-amd)(CO)2*": [{"step": "Rh(Me-amd)(CO)2* → Rh(CO)2* + Me-amd*", "values": "as above"}, {"step": "Rh(Me-amd)(CO)2* + H* → Rh(CO)2* + HMe-amd*", "rev-vdW-DF2": [-0.55, 0.51, 7.7, 8.5, 9.2], "r²SCAN+rVV10": [-0.52, 0.54, 7.4, 8.3, 9.0], "optB88-vdW": [-0.51, 0.62, 6.6, 7.6, 8.4], "RPBE": [-0.9, 0.53, 7.5, 8.4, 9.1], "bonds_at_the_saddle": "Rh–N 2.33 Å, N–H 1.64 Å", "log10_prefactor": 13.1}, {"step": "Rh(Me-amd)(CO)2* → Rh(Me-amd)(CO)* + CO*", "rev-vdW-DF2": [-0.14, 0.77, 4.9, 6.3, 7.3], "r²SCAN+rVV10": [-0.09, 0.89, 3.6, 5.2, 6.4], "optB88-vdW": [-0.16, 0.71, 5.6, 6.9, 7.8], "RPBE": [-0.1, 0.78, 4.8, 6.2, 7.2], "bonds_at_the_saddle": "Rh–C 2.36 Å", "log10_prefactor": 13.1}, {"step": "Rh(Me-amd)(CO)2* → Rh(Me-amd)(CO)2(g)", "rev-vdW-DF2": [3.62, 3.62, -17.7, -11.2, -6.6], "r²SCAN+rVV10": [4.01, 4.01, -21.9, -14.6, -9.5], "optB88-vdW": [3.61, 3.61, -17.7, -11.1, -6.6], "RPBE": [1.62, 1.62, 3.5, 6.3, 8.3], "log10_prefactor": 20.6}], "SiH2I2*": [{"step": "SiH2I2* → SiHI2* + H*", "values": "as above"}, {"step": "SiH2I2* → SiH2I2(g)", "rev-vdW-DF2": [0.77, 0.77, 9.0, 10.3, 11.2], "r²SCAN+rVV10": [0.83, 0.83, 8.4, 9.8, 10.8], "optB88-vdW": [0.83, 0.83, 8.4, 9.8, 10.8], "RPBE": [-0.29, 0.0, 13.0, 13.1, 13.1], "log10_prefactor": 17.1}, {"step": "SiH2I2* → SiH2I* + I*", "rev-vdW-DF2": [-1.65, 0.47, 7.8, 8.7, 9.3], "r²SCAN+rVV10": [-1.75, 0.56, 6.8, 7.9, 8.6], "optB88-vdW": [-1.5, 0.48, 7.6, 8.6, 9.2], "RPBE": [-1.39, 0.63, 6.1, 7.3, 8.1], "bonds_at_the_saddle": "Si–I 2.59 Å", "log10_prefactor": 12.8}], "Me-amd*": [{"step": "Me-amd* → CH3CNCH3* + CH3N*", "values": "as above"}, {"step": "Me-amd* → CH3NC(CH2)NCH3* + H*", "rev-vdW-DF2": [0.67, 1.18, 1.9, 3.8, 5.1], "r²SCAN+rVV10": [0.67, 1.25, 1.2, 3.2, 4.6], "optB88-vdW": [0.67, 1.23, 1.4, 3.4, 4.7], "RPBE": [1.05, 1.53, -1.8, 0.7, 2.5], "bonds_at_the_saddle": "C–H 1.58 Å", "log10_prefactor": 14.1}], "CO*": [{"step": "CO* → CO(g)", "values": "as above"}, {"step": "CO* → C* + O*", "rev-vdW-DF2": [1.58, 2.48, -13.8, -9.2, -6.0], "r²SCAN+rVV10": [1.52, 2.57, -14.7, -10.0, -6.7], "optB88-vdW": [1.5, 2.41, -13.0, -8.6, -5.5], "RPBE": [1.65, 2.48, -13.8, -9.2, -6.0], "bonds_at_the_saddle": "C–O 2.26 Å", "log10_prefactor": 12.6}]}, "the_precursor_alone": {"about": "One dose and purge of the precursor on the clean face at 400 °C, in rev-vdW-DF2's simulation.", "gases_given_off_less_taken_up_per_nm2": {"CO(g)": 29000, "Rh(Me-amd)(CO)2(g)": -14000, "H2(g)": 11000, "HCN(g)": 9700, "CH3NCCH2(g)": 8100, "HMe-amd(g)": 4400, "CH3CHNCH3(g)": 2000}, "left_on_each_nm2": {"CN*": 0.12, "C2*": 0.11, "Rh*": 0.094}, "one_of_its_routes": "Rh(Me-amd)(CO)2(g) → Rh(s) + 3/4 HMe-amd(g) + 1/4 CH3NCCH2(g) + 1/4 HCN(g) + 2 CO(g)", "steps": [{"step": "Rh(Me-amd)(CO)2(g) → Rh(Me-amd)(CO)2*", "values": "as above"}, {"step": "Rh(Me-amd)(CO)2* → Rh(CO)2* + Me-amd*", "values": "as above"}, {"step": "Rh(CO)2* → Rh(CO)* + CO*", "values": "as above"}, {"step": "Rh(CO)* + Me-amd* → Rh(Me-amd)(CO)*", "values": "as above"}, {"step": "Rh(Me-amd)(CO)* → Rh(Me-amd)* + CO*", "values": "as above"}, {"step": "Rh(Me-amd)* → Rh* + Me-amd*", "values": "as above"}, {"step": "Me-amd* → CH3NC(CH2)NCH3* + H*", "times": "1/4", "values": "as above"}, {"step": "CH3NC(CH2)NCH3* → CH3NC(CH2)NCH2* + H*", "times": "1/4", "rev-vdW-DF2": [0.46, 0.97, 3.6, 5.1, 6.2], "r²SCAN+rVV10": [0.41, 1.02, 3.0, 4.7, 5.8], "optB88-vdW": [0.52, 1.08, 2.5, 4.2, 5.4], "RPBE": [0.7, 1.16, 1.5, 3.4, 4.8], "bonds_at_the_saddle": "C–H 1.74 Å", "log10_prefactor": 13.7}, {"step": "CH3NC(CH2)NCH2* → CH3NCCH2* + CH2N*", "times": "1/4", "rev-vdW-DF2": [0.1, 0.84, 6.0, 7.5, 8.6], "r²SCAN+rVV10": [0.05, 0.96, 4.7, 6.4, 7.6], "optB88-vdW": [0.01, 0.79, 6.6, 8.0, 8.9], "RPBE": [-0.46, 0.62, 8.4, 9.5, 10.2], "bonds_at_the_saddle": "N–C 1.94 Å", "log10_prefactor": 14.9}, {"step": "CH3NCCH2* → CH3NCCH2(g)", "times": "1/4", "rev-vdW-DF2": [2.26, 2.26, -4.3, -0.3, 2.5], "r²SCAN+rVV10": [2.54, 2.54, -7.4, -2.8, 0.4], "optB88-vdW": [2.18, 2.18, -3.5, 0.4, 3.1], "RPBE": [1.24, 1.24, 6.5, 8.6, 10.1], "log10_prefactor": 19.6}, {"step": "CH2N* → HCN* + H*", "times": "1/4", "values": "as above"}, {"step": "Me-amd* + H* → HMe-amd*", "times": "3/4", "rev-vdW-DF2": [0.14, 0.85, 4.9, 6.4, 7.4], "r²SCAN+rVV10": [0.19, 0.96, 3.8, 5.4, 6.6], "optB88-vdW": [0.22, 0.97, 3.6, 5.3, 6.5], "RPBE": [0.09, 1.05, 2.8, 4.6, 5.9], "bonds_at_the_saddle": "N–H 1.44 Å", "log10_prefactor": 13.9}, {"step": "HMe-amd* → HMe-amd(g)", "times": "3/4", "rev-vdW-DF2": [2.08, 2.08, -3.6, 0.1, 2.7], "r²SCAN+rVV10": [2.3, 2.3, -5.8, -1.8, 1.1], "optB88-vdW": [2.13, 2.13, -4.1, -0.3, 2.3], "RPBE": [1.05, 1.05, 7.5, 9.2, 10.4], "log10_prefactor": 18.4}, {"step": "HCN* → HCN(g)", "times": "1/4", "values": "as above"}, {"step": "CO* → CO(g)", "times": "2", "values": "as above"}, {"step": "Rh* → Rh(s)", "values": "as above"}]}, "by_thermodynamics": {"about": "Each reactant's most favourable overall reaction by itself or with the film, whatever its rate, among the calculated solids and this network's gases, by rev-vdW-DF2's free energy at 300 °C.", "Rh(Me-amd)(CO)2": {"reaction": "31/4 RhSi(s) + Rh(Me-amd)(CO)2(g) → 7/4 Rh5Si3(s) + 1/2 Si3N4(s) + SiO2(s) + 15/4 C(s) + 9/4 CH4(g)", "electronic energy, and free energy at 200, 300 and 400 °C with each gas at 1 bar, in eV": {"rev-vdW-DF2": [-9.7, -9.87, -9.89, -9.89], "r²SCAN+rVV10": [-10.65, -10.82, -10.84, -10.84], "optB88-vdW": [-10.17, -10.34, -10.36, -10.36], "RPBE": [-7.54, -7.72, -7.73, -7.74]}, "agreement": "The functionals agree on the sign at 300 °C, where they differ by up to 3.11 eV, or 32% of its mean size."}, "SiH2I2": {"reaction": "3/2 RhSi(s) + SiH2I2(g) → 1/2 Rh3Si4(s) + 1/2 SiI4(g) + H2(g)", "electronic energy, and free energy at 200, 300 and 400 °C with each gas at 1 bar, in eV": {"rev-vdW-DF2": [-0.13, -0.3, -0.33, -0.36], "r²SCAN+rVV10": [-0.1, -0.28, -0.31, -0.34], "optB88-vdW": [-0.08, -0.25, -0.28, -0.31], "RPBE": [0.03, -0.14, -0.17, -0.2]}, "agreement": "The functionals agree on the sign at 300 °C, where they differ by up to 0.16 eV, or 59% of its mean size."}}, "decomposition_in_the_gas": {"method": "Single points in Gaussian bases in our DFT code, on PBE0-D3(BJ) structures, for the single steps that a search with the learned potential OrbMol-v2 found likeliest. Saddles have transition-state theory's rates, and bonds that break without one a ceiling, from rejoining at every collision. The rates are for 10 Pa of the vapour in 100 Pa of N2, and are forward ones alone, so less is lost where the products rejoin. Surfaces, chains and routes of several steps aren't counted, and can be far faster. Against 5 measured rates of silanes' and aluminium alkyls' eliminations at high pressure, the rates were off by a mean factor of 18.1 in ωB97M-V, 19.8 in PBE0-D3(BJ) and 86.0 in r²SCAN-D4. As free-energy barriers, in ωB97M-V, 8 differences between them of over 0.2 eV (0.68 on average) were 29% off, and 100% had the right sign. So ωB97M-V missed our pass mark (tenfold, with differences under 50% off and 85% right in sign). No transition metal's rate was checked, nor the slowing at low pressure. These rates aren't in the simulation.", "Rh(Me-amd)(CO)2": {"fastest_at_400_°C": "Rh(Me-amd)(CO)2 → Rh(Me-amd)(CO) + CO", "log10 of a ceiling on the calculated channels' forward rate per second at 200, 300 and 400 °C": {"ωB97M-V": [-3.4, 0.4, 3.0], "PBE0-D3(BJ)": [-6.4, -2.1, 0.9], "r²SCAN-D4": [-8.4, -3.7, -0.4], "ωB97M(2)": [-6.0, -1.8, 1.2], "CCSD(T)": [-5.2, -1.1, 1.8]}}, "SiH2I2": {"fastest_at_400_°C": "SiH2I2 → SiHI + HI", "log10 of the calculated channels' forward rate per second at 200, 300 and 400 °C": {"ωB97M-V": [-13.2, -8.7, -5.7], "PBE0-D3(BJ)": [-14.2, -9.5, -6.2], "r²SCAN-D4": [-14.1, -9.3, -6.1], "ωB97M(2)": [-13.8, -9.3, -6.1], "CCSD(T)": [-13.5, -9.0, -5.8]}}}}, "simulated_growth": {"about": "Simulated every 25 °C. Growth is the metal's atoms a nm² in the last cycle, and counts from 0.15. It's unlimited, as in chemical vapour deposition, if it's over 30 or if a dose of the precursor by itself still deposits over a quarter as much after 200 to 1,900 s of it, on the shared steps, which lack any traps or routes that this cycle's add. That deposit may then still be changing, by tenfold or more. What one reactant deposits otherwise is named at about that share, and etching is a net loss of the metal. Such rates assume an endless supply of gas. Self-limited growth needn't be saturated, since the cycle may clear the residues that stop a reactant by itself. A window is where growth is self-limited, the metal's share of the deposit is within 9 at.% of the film's, the precursor doesn't go on depositing with its residues, and no foreign solid is named. One is named only if it's favoured at the end of every dose (in unlimited growth, of the precursor's), among the elements and the incomplete set of compounds, nearly all binary, that were calculated. The face also has to hold over one atom a nm² of each of its foreign elements, even if only in whole ligands, so a solid may be favoured within a window too. Of several, the one that gains most for each of its atoms is named, though another may be more stable. All four functionals put every checked deposition from a halide, a carbonyl or RuO4 too far uphill, by about half of its enthalpy's mean size, so a lack of growth, or etching, may be false even where they agree.", "doubt": "Any metal from the precursor by itself grows at this compound face's rates, though it would soon cover the face, so such growth may be false. As the precursor lands, a ligand already lets go of much of its hold on the metal, so its binding includes that, and its first barriers aren't those of the whole molecule. Whether a search finds such a form is partly chance, and can make similar precursors' binding differ by over 2 eV. The precursor's carbon has no sink in the model's main runs, so any that stays shuts the face, and limits the growth by assumption. A lack of deposition by the precursor alone, or a window's upper end, is therefore no sign that it's stable. In the other limit, if its carbon can also become graphite with no barrier, which may be too easy, the precursor alone first goes on depositing at 175 °C in rev-vdW-DF2. Only bare C atoms and chains become graphite, so any other fragments can jam the face, and delay that by over 100 K.", "rev-vdW-DF2": {"outcomes": {"50 to 75 °C": "no growth of RhSi", "100 to 125 °C": "no growth of RhSi, with solid C favoured", "175 to 200 °C": "unlimited growth, with solid C favoured", "225 to 650 °C": "unlimited growth, off the film's composition, with solid C favoured"}, "°C": [100, 150, 200, 250, 300, 350, 400], "Rh in a cycle": [0, 0.33, 3.6, 38, 380, 2700, 14000], "Si in a cycle": [0, 0.34, 4.7, 0.55, 2.7, 11, 35], "Rh from the precursor alone, with no sink for its carbon": [0, 0.075, 2.7, 38, 380, 2700, 14000], "Rh from the precursor alone, if its residues can form solids, and its carbon graphite, with no barrier": [0, 0.075, 2.7, 38, 380, 2700, 14000], "still_changing_in_the_last_cycle": "75 °C", "C left in broken ligands by its first dose": [12, 12, 6.9, 5.0, 1.2, 0.51, 0.33], "at_125_°C_where_the_cycles_give_no_growth": {"left_on_each_nm2": {"SiN(C(CH3)(NCH3))(CH3)*": 3.0, "Rh(Me-amd)(CO)*": 1.6, "Rh(CO)2*": 0.91, "I*": 0.36}, "most_limiting_step": "Rh(Me-amd)(CO)* → Rh(Me-amd)* + CO*, in the dose and purge of SiH2I2. Its barrier on the bare face is 1.22 eV. Made ten times faster both ways, it raises the growth a few cycles later from 0.07 to 0.25, the most of 22 tried that pile up no residue. Over the last 20 of 200 more cycles the mean growth is 0.25 with that haste, and 0.07 without."}}, "r²SCAN+rVV10": {"outcomes": {"50 to 125 °C": "no growth of RhSi", "150 °C": "no growth of RhSi, with solid C favoured", "175 °C": "no growth of RhSi, with solid Si3N4 favoured", "200 to 225 °C": "unlimited growth, with solid C favoured", "250 to 650 °C": "unlimited growth, off the film's composition, with solid C favoured"}, "°C": [100, 150, 200, 250, 300, 350, 400], "Rh in a cycle": [0, 0.018, 0.62, 3.9, 28, 250, 1600], "Si in a cycle": [0, 0.018, 0.8, 0.047, 0.35, 1.7, 7.3], "Rh from the precursor alone, with no sink for its carbon": [0, 0.0055, 0.26, 3.5, 29, 240, 1600], "Rh from the precursor alone, if its residues can form solids, and its carbon graphite, with no barrier": [0, 0.0055, 0.26, 3.5, 29, 240, 1600], "C left in broken ligands by its first dose": [8.5, 11, 12, 12, 9.4, 2.4, 1.4], "at_175_°C_where_the_cycles_give_no_growth": {"left_on_each_nm2": {"SiN(C(CH3)(NCH3))(CH3)*": 3.0, "Rh(Me-amd)(CO)*": 1.4, "Rh(CO)2*": 1.2, "I*": 0.24}, "most_limiting_step": "Rh(Me-amd)(CO)* → Rh(Me-amd)* + CO*, in the dose and purge of SiH2I2. Its barrier on the bare face is 1.35 eV. Made ten times faster both ways, it raises the growth a few cycles later from 0.12 to 0.42, the most of 18 tried that pile up no residue. Over the last 20 of 200 more cycles the mean growth is 0.4 with that haste, and 0.12 without."}}, "optB88-vdW": {"outcomes": {"50 to 100 °C": "no growth of RhSi", "125 to 175 °C": "unlimited growth, with solid C favoured", "200 to 650 °C": "unlimited growth, off the film's composition, with solid C favoured"}, "°C": [100, 150, 200, 250, 300, 350, 400], "Rh in a cycle": [0.018, 1.1, 4.4, 62, 660, 4400, 23000], "Si in a cycle": [0.018, 1.2, 0.065, 0.49, 2.5, 10, 35], "Rh from the precursor alone, with no sink for its carbon": [0.0059, 0.47, 5.0, 61, 650, 4400, 23000], "Rh from the precursor alone, if its residues can form solids, and its carbon graphite, with no barrier": [0.0059, 0.47, 5.0, 61, 650, 4400, 23000], "C left in broken ligands by its first dose": [12, 12, 7.7, 3.3, 2.0, 0.41, 0.34], "at_100_°C_where_the_cycles_give_no_growth": {"left_on_each_nm2": {"SiN(C(CH3)(NCH3))(CH3)*": 3.0, "Rh(CO)2*": 1.3, "Rh(Me-amd)(CO)*": 1.3, "I*": 0.38}, "most_limiting_step": "The face is still slowly filling with C and N, of which the doses remove less than they bring."}}, "RPBE": {"outcomes": {"50 to 150 °C": "no growth of RhSi", "175 to 525 °C": "unlimited growth, off the film's composition, with solid C favoured", "550 to 650 °C": "unlimited growth, off the film's composition"}, "°C": [100, 150, 200, 250, 300, 350, 400], "Rh in a cycle": [0.018, 0.056, 1.7, 8.2, 66, 550, 3000], "Si in a cycle": [0, 0, 0.008, 0.047, 0.19, 0.64, 1.4], "Rh from the precursor alone, with no sink for its carbon": [0.018, 0.021, 0.79, 8.2, 66, 550, 3000], "Rh from the precursor alone, if its residues can form solids, and its carbon graphite, with no barrier": [0.018, 0.021, 0.79, 8.2, 66, 550, 3000], "still_changing_in_the_last_cycle": "125 °C", "C left in broken ligands by its first dose": [2.2, 4.4, 7.9, 0.0069, 0, 0, 0], "at_150_°C_where_the_cycles_give_no_growth": {"left_on_each_nm2": {"SiN(C(CH3)(NCH3))(CH3)*": 2.3, "Me-amd*": 1.8, "I*": 0.49, "RhI2*": 0.48}, "most_limiting_step": "Me-amd* → CH3CNCH3* + CH3N*, in the dose and purge of SiH2I2. Its barrier on the bare face is 1.43 eV. Made ten times faster both ways, it raises the growth a few cycles later from 0.056 to 0.31, the most of 12 tried that pile up no residue. Over the last 20 of 200 more cycles the mean growth is 0.32 with that haste, and 0.056 without."}}, "rev-vdW-DF2, if every adsorbate crowds every other": {"50 to 100 °C": "no growth of RhSi", "125 °C": "no growth of RhSi, with solid Si3N4 favoured", "150 °C": "no growth of RhSi", "175 to 200 °C": "unlimited growth, with solid C favoured", "225 to 650 °C": "unlimited growth, off the film's composition, with solid C favoured"}, "rev-vdW-DF2, if a metal atom can join or leave the film with one halogen, as at a kink": {"50 to 75 °C": "no growth of RhSi", "100 to 125 °C": "no growth of RhSi, with solid C favoured", "150 °C": "self-limited growth, with solid C favoured", "175 to 200 °C": "unlimited growth, with solid C favoured", "225 to 650 °C": "unlimited growth, off the film's composition, with solid C favoured"}}, "one_simulated_cycle": {"about": "Cycle 100 of rev-vdW-DF2's simulation at 150 °C, on each nm². Only the largest amounts are given.", "doses": [{"dose": "Rh(Me-amd)(CO)2", "gases_given_off_less_taken_up": {"Rh(Me-amd)(CO)2(g)": -0.33, "CO(g)": 0.25, "CH3NCCH2(g)": 0.16, "SiI4(g)": 0.16, "CH3CHNCH3(g)": 0.085, "H2(g)": 0.03, "HCN(g)": 0.02}, "left_after_its_purge": {"SiN(C(CH3)(NCH3))(CH3)*": 3.0, "Rh(CO)2*": 2.1, "Rh(Me-amd)(CO)*": 0.79, "I*": 0.18, "Rh(CO)*": 0.17}, "change_in_solids": {"RhSi(s)": 0.57, "Rh3Si4(s)": -0.17}}, {"dose": "SiH2I2", "gases_given_off_less_taken_up": {"H2(g)": 0.98, "SiH2I2(g)": -0.67, "CO(g)": 0.41, "HCN(g)": 0.3, "SiI4(g)": 0.18, "CH3CHNCH3(g)": 0.063, "CH3NCCH2(g)": 0.017}, "left_after_its_purge": {"SiN(C(CH3)(NCH3))(CH3)*": 2.7, "Rh(CO)2*": 2.0, "Rh(Me-amd)(CO)*": 0.81, "I*": 0.67, "Si*": 0.27, "CH3CNCH3*": 0.18}, "change_in_solids": {"RhSi(s)": -0.27, "Rh3Si4(s)": 0.18}}]}, "simulated_window_up_to_400_°C": {"rev-vdW-DF2": "none", "r²SCAN+rVV10": "none", "optB88-vdW": "none", "RPBE": "none", "agreement": "No functional has one.", "rev-vdW-DF2, if every adsorbate crowds every other": "none", "rev-vdW-DF2, if a metal atom can join or leave the film with one halogen, as at a kink": "none", "self-limited growth, without the window's other conditions": {"rev-vdW-DF2": "150 °C", "r²SCAN+rVV10": "none", "optB88-vdW": "none", "RPBE": "none"}}}